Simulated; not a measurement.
{"formula": "Cu2SiS3", "space_group": "Cmc2_1", "property": "lattice thermal conductivity", "of": {"temperature_K": 300}, "method": {"name": "the phonons' Boltzmann equation with three-phonon, four-phonon and isotope scattering, and wave-like tunnelling between branches, on forces from r²SCAN", "program": "The DFT code, phono3py 4.13 and FourPhonon 1.3, with our own scripts for the force constants", "known_error": "In our test of r²SCAN near 300 K on 44 crystals that are bonded in three dimensions, it lay typically 13% above single crystals' measured values and 50% above polycrystals', and one in ten was off by a factor of 2."}, "notes": ["The crystal is taken as perfectly ordered, and any mixing of its elements on one kind of site, as in a solid solution, would usually lower the conductivity, and greatly if their masses differ widely.", "The conductivity is a mean over directions, for the perfect lattice as it is at 0 K, whether or not that survives to this temperature.", "The force constants were fitted to the forces in 118 randomly displaced supercells, with Born charges found by perturbation theory with r²SCAN.", "The strongest bonds set the cubic forces' share, which says little of a loosely held atom.", "The carriers' medians are weighted by the heat that each mode carries, and that of the free path needn't be the product of the other two. These medians follow whichever modes still carry the heat, so more scattering can raise them.", "Branches are counted from the lowest at each wavevector.", "The phonons' mesh has 810 wavevectors, and a listed mode's share of the heat is that of all its equivalent wavevectors together. The modes nearest Γ also stand for the longer waves that the mesh misses, so their shares, and those of the lowest frequencies, depend on the mesh.", "Tunnelling between branches is in the conductivity, and is left out of the shares of the heat and of the medians. Tunnelling isn't calculated again for any figure in grains, with one isotope or without four-phonon scattering.", "The grains' walls are taken to scatter every phonon.", "Wavevectors q are in the reciprocal axes of the conventional cell.", "The remaining notes are on the crystal's structure and ground state.", "r²SCAN puts Cu's and Ag's filled d levels too high, so such a compound's gap is typically 0.6 to 1.1 eV too narrow, and can close."], "structure": {"cell": {"a": 10.912, "b": 6.351, "c": 6.043}, "sites": [["Cu", "8b", 0.1614, 0.1638, 0], ["Si", "4a", 0, 0.3309, 0.471], ["S", "4a", 0, 0.3448, 0.8429], ["S", "8b", 0.1616, 0.177, 0.375]], "relaxed_in": "r²SCAN", "starting_structure": "a calculated one from the Materials Project"}, "values": {"conductivity_W_per_m_K": 6.0, "conductivity_by_axis_W_per_m_K": {"a": 5.9, "b": 5.8, "c": 6.3}, "isotopically_pure_conductivity_W_per_m_K": 6.0, "conductivity_in_100_nm_grains_W_per_m_K": 2.2, "lattice_thermal_diffusivity_mm2_per_s": 2.9, "isochoric_heat_capacity_MJ_per_m3_K": 2.07, "heat_carriers": {"median_free_path_nm": 210, "median_speed_km_per_s": 2.8, "median_lifetime_ps": 70, "percent_of_heat_capacity_that_carries_half_the_heat": 0.2}, "frequency_below_which_heat_is_carried_cm-1": {"50%": 36, "90%": 64}, "percent_of_heat_by_frequency_cm-1": {"0 to 20": 18, "20 to 30": 10, "30 to 40": 28, "40 to 50": 22, "50 to 60": 10, "60 to 70": 5, "70 to 80": 3, "over 80": 4}, "percent_of_heat_by_branch": {"1": 34, "2": 38, "3": 22, "4": 1, "5": 1, "6": 0, "7 to 36": 3}, "modes_that_carry_the_most_heat": [{"branch": 3, "at": "q = (0, 0, 1/9)", "equivalent_wavevectors": 2, "frequency_cm-1": 40, "speed_km_per_s": 6.3, "lifetime_ps": 74, "percent_of_heat": 4.6}, {"branch": 3, "at": "q = (0, 1/9, 0)", "equivalent_wavevectors": 2, "frequency_cm-1": 34, "speed_km_per_s": 5.7, "lifetime_ps": 87, "percent_of_heat": 4.1}, {"branch": 2, "at": "q = (1/5, 0, 0)", "equivalent_wavevectors": 2, "frequency_cm-1": 19, "speed_km_per_s": 3.0, "lifetime_ps": 280, "percent_of_heat": 3.9}, {"branch": 3, "at": "q = (1/5, 0, 0)", "equivalent_wavevectors": 2, "frequency_cm-1": 36, "speed_km_per_s": 5.5, "lifetime_ps": 80, "percent_of_heat": 3.8}, {"branch": 2, "at": "q = (1/5, 1/9, 1/9)", "equivalent_wavevectors": 8, "frequency_cm-1": 36, "speed_km_per_s": 3.2, "lifetime_ps": 70, "percent_of_heat": 3.4}, {"branch": 2, "at": "q = (0, 1/9, 0)", "equivalent_wavevectors": 2, "frequency_cm-1": 17, "speed_km_per_s": 2.9, "lifetime_ps": 260, "percent_of_heat": 3.2}, {"branch": 2, "at": "q = (0, 1/9, 1/9)", "equivalent_wavevectors": 4, "frequency_cm-1": 30, "speed_km_per_s": 3.4, "lifetime_ps": 110, "percent_of_heat": 3.1}, {"branch": 2, "at": "q = (0, 0, 1/9)", "equivalent_wavevectors": 2, "frequency_cm-1": 17, "speed_km_per_s": 2.7, "lifetime_ps": 250, "percent_of_heat": 3.0}], "heat_capacity_weighted_anharmonic_linewidth_percent_of_frequency": 3.0, "cubic_forces_at_classical_thermal_displacements_percent_of_harmonic": 20, "four_phonon_percent_of_heat_carrying_phonons_scattering": 14, "tunnelling_percent_of_conductivity": 2}, "measured": ["Measured: thermal conductivity 2.3 W/(m K) (high-temperature form, 300 K).", "Measured: thermal conductivity 2.3 W/(m K) (high-temperature allotrope, polycrystal, 298 K)."], "ground_state": {"method": "r²SCAN", "program": "dft", "energy_above_hull_meV_per_atom": 8, "magnetic_order": "none"}, "notes_on_the_results": {"notes": ["The conductivity would be 17% higher without four-phonon scattering, and unchanged in the relaxation-time approximation.", "Our own correction for the longest sound waves, which phono3py's mesh samples poorly, gives 22% of the conductivity.", "A separate calculation of its harmonic spectrum, by frozen waves, found no imaginary mode at its own wavevectors."]}, "run_times": {"this_property": ["Drawing of randomly displaced supercells: 2 s on 4 vCPUs (AMD EPYC).", "r²SCAN single point, 94 runs: from 7 s (48 atoms, 2×2×2 k-mesh) to 22 s (60 atoms, 9 k-points) on 16 vCPUs (AMD EPYC), summing to 18 min.", "r²SCAN single point, 28 runs (36 atoms): from 17 s (2×2×2 k-mesh) to 27 s (12 k-points) on 4 vCPUs (AMD EPYC), summing to 10 min.", "r²SCAN DFPT permittivity and Born charges with their ground state (12 atoms, 72 k-points, further k-points of its own for the field's response): 23 s on 16 vCPUs (AMD EPYC).", "phono3py and FourPhonon, phonon Boltzmann transport with three-phonon scattering and randomly sampled four-phonon processes, after a fit of force constants to given forces (12 atoms, 810 three-phonon q-points): 4.0 min on 16 vCPUs (AMD EPYC).", "Together these used 6.7 vCPU-hours."]}}